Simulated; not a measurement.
{"property": "capture of carriers at a defect's level", "host": "Hf₀.₅Zr₀.₅O₂ in hafnia's polar orthorhombic form, with Hf and Zr in alternate (001) planes", "formula": "HfZrO4", "space_group": "Pc", "defect": "La on a site of Zr next to W on a site of Hf", "symbol": "La_Zr–W_Hf", "level": "(-1/-2)", "series": ["Capture at the levels of La_Zr–W_Hf in Hf₀.₅Zr₀.₅O₂ in hafnia's polar orthorhombic form, with Hf and Zr in alternate (001) planes", "Capture at the (-1/-2) level of La_Zr in Hf₀.₅Zr₀.₅O₂ in hafnia's polar orthorhombic form, with Hf and Zr in alternate (001) planes, alone and with a neighbouring defect", "Capture at the (-1/-2) level of W_Hf in Hf₀.₅Zr₀.₅O₂ in hafnia's polar orthorhombic form, with Hf and Zr in alternate (001) planes, alone and with a neighbouring defect"], "method": "Every value is calculated by DFT, and not measured, in our plane-wave PAW DFT code. Each is under its method's name: the screened hybrid HSE06; DD-r²SCAN, which is r²SCAN with a share of 1/ε∞ = 0.205 of unscreened exact exchange; the middle-range hybrid HISS; or plain r²SCAN, whose gap is too narrow. The cell has 144 sites, on r²SCAN's lattice, with one mean-value k-point and smooth cutoffs centred on 510 eV (HSE06 and HISS) and 540 eV (DD-r²SCAN and r²SCAN). Each charge's start came from a search of many sites, shapes and spins in r²SCAN and HSE06, on an earlier build. HSE06 relaxed those starts. To find two states that a downhill path joins, one charge's structure is then given the other charge and relaxed. Each method relaxed both states at those spins, and followed each along the line through the minima, with closed shells kept unpolarised. Lower electronic states were searched for at both minima's structures, and not at the other points. The points take a looser SCF tolerance than the default, which moved a test's energy by under 0.2 meV. Where the carrier leaves its orbital on the defect, the difference of the two curves is extended as a straight line. Levels have Kumagai and Oba's correction (Phys. Rev. B 89, 195205), and count from that method's own band edges. The ions beyond the cell are added, as a second vibration that a point charge displaces, to the relaxation energies, Huang–Rhys factors, light, barriers and cross-sections. Cross-sections follow Alkauskas, Yan and Van de Walle (Phys. Rev. B 90, 075202), on each method's anharmonic curves. All take HSE06's electron–phonon coupling with the bands within 26 meV of the edge, uncorrected for the cell's charge, and a point charge's Sommerfeld factor at HSE06's harmonic mean mass. That analysis is by our own code. There is no spin–orbit coupling, dispersion term, vibrational entropy or narrowing of the gap by vibrations.", "lab_check": {"result": "This kind missed most of the marks that were set before it was compared with measurements. Only its levels passed. The figures are HSE06's, mostly for Si, Ge and GaN, and no gate oxide or silicon nitride was checked.", "levels": "Passed in HSE06 and DD-r²SCAN, and missed in the other two. 55 of 57 were found, and missed by 0.13 eV on average (10% of the gap), and by up to 0.67. DD-r²SCAN's missed by 0.13, HISS's by 0.18 and r²SCAN's by 0.28. Differences within a host missed by 0.14 eV, which is 90% of their mean size, though those over 0.2 eV had the right sign in 93% of pairs. The only three in oxides (Ga₂O₃ and ZnO) were all about 0.4 eV too shallow (34 to 71% of their depth). HSE06's gaps of GaN and AlN are 8% too narrow, and the other hybrids' 5 to 16% too wide. Oxides' gaps may be further off.", "relaxation_energies": "Missed. 20 were too large by 0.17 eV on average (53% of the measured mean), as an offset and not a factor, and the other hybrids' were larger still. In GaN about 0.07 eV of that comes from how the measured ones are defined. Changes within a host were good to 28%, and those over 0.1 eV had the right sign in 96% of pairs. Ten phonon energies were 37% too low, largely as they leave out the ions beyond the cell.", "light": "Missed. All 16 energies were too low, by 0.45 eV on average (17%; DD-r²SCAN's missed by 12% and HISS's by 11%) and by up to 1.3 in ZnO, though changes over 0.2 eV within a host all had the right sign. Ten widths in GaN were within 11% on average, but their order was unreliable.", "cross_sections": "Missed badly. 30 of 44 got a value. The 16 that release under three times their relaxation energy were off by a median factor of 10, and by up to 10⁵. The other 14 were off by a median factor of about 6,000, and by up to 10¹⁰ or more, nearly all too low, as were all 7 at attractive centres.", "barriers": "Missed. The cross-sections' own had a value for only 11, which missed by 0.02 eV on average, or as much as their size. Of the 16 classical barriers on the curves, 8 were under 0.1 eV, and the rest were 0.12 to 2.3 eV. So a high barrier or a small cross-section here doesn't show that the real capture is slow."}, "known_error": "A random sample, of 69 levels of 25 defects, was repeated in HSE06 in a cell about twice as large, at one k-point. In gaps over 2 eV the levels moved by 0.3% of the gap on average, the relaxation energies by 1.5% of their mean and the barriers by 5% of theirs. In narrower gaps those were 1.3%, 7% and 27%, the last mostly in a few cases. Cross-sections typically moved under twofold, but at worst by over 10⁵ (in Ge). By the later, fuller set of those repeats, about one in nine distances between the minima, and one in seven Huang–Rhys factors, moved by 10% or more. Searching 26 crossings in all coordinates changed their barriers by about 20% of their mean, and lowered 5 by over 0.1 eV. In a small cell, VASP's HSE06 repeated 172 sums of the two relaxation energies to 0.3% of their mean in the wider gaps, and to 0.5% in the narrower. In one more it ended in another electronic state, and was 55% higher. A barrier that rests on an extended curve is rough. Searching 61 defects again, with three times the random moves, found a lower state at 7 of their 183 stable charges (4%).", "definitions": "Q is the mass-weighted distance along the straight line from the higher charge's minimum (x = 0) to the lower's (x = 1). A charge's relaxation energy is its energy at the other's structure above its own minimum. Its phonon energy is from the cell's curvature along Q about that minimum, and its Huang–Rhys factor counts the phonons in its relaxation. A barrier on the curves is the least classical energy at which the two states meet, with the carrier at its band's edge. Tunnelling or a crossing off the line can make a real activation energy far lower, and a repulsive centre's field adds to it. Marcus's is (released − λ)²/4λ, for the mean relaxation energy λ, where the two are within twofold. A capture is inverted if it releases more than the final charge's relaxation energy. Light's energies are vertical ones, between the level and that band's edge. They're given where they lie in the gap and both charges keep the carrier on the defect, and don't show that it glows. A width is at half height, for a Gaussian. It takes one vibration along the line for all those in the cell, and so is narrower than they would give wherever soft and stiff ones both take part. A cross-section is for direct capture by many phonons alone, into one final structure, and is the coefficient over √(3kT/m), with the density-of-states mass. It leaves out capture through excited or hydrogen-like states, other vibrations, Auger capture and light, so a real one can be far larger. The carrier is taken to be in its band, though many oxides trap holes by themselves. A host's atom between the sites, with an empty site beside it, has sometimes just swung aside by about 1 Å, with its bonds whole. A small v is a vacancy.", "notes_with_values_in_HSE06_unless_they_name_another_method": ["In this host HSE06 traps a hole with no defect, about 0.35 eV from its band's edge. So a defect binds one only by as much as its level is deeper than that."], "band_gap_eV": {"HSE06": 5.62, "DD-r²SCAN": 6.33, "HISS": 6.49, "r²SCAN": 4.47}, "level_above_valence_band_eV": {"HSE06": 4.87, "DD-r²SCAN": 5.21, "HISS": 5.52, "r²SCAN": 4.13}, "distance_between_the_minima_u½Å": {"HSE06": 4.64, "DD-r²SCAN": 4.57, "HISS": 4.42, "r²SCAN": 4.65}, "longest_move_of_an_atom_Å": {"HSE06": 0.32, "DD-r²SCAN": 0.32, "HISS": 0.31, "r²SCAN": 0.32}, "part_of_each_relaxation_energy_from_ions_beyond_the_cell_eV": 0.29, "states": [{"charge": -1, "net_spin_μB": 2, "structure_in_HSE06": "One La lies on a 7-fold site of Zr, with 8 O at 2.22 to 2.84 Å. One W lies on a 7-fold site of Hf, with 7 O at 1.97 to 2.29 Å. Those two atoms are 3.62 Å apart.", "relaxation_energy_eV": {"HSE06": 1.3, "DD-r²SCAN": 1.36, "HISS": 1.41, "r²SCAN": 1.23}, "phonon_energy_meV": {"HSE06": 25, "DD-r²SCAN": 26, "HISS": 27, "r²SCAN": 24}, "Huang_Rhys_factor": {"HSE06": 44.0, "DD-r²SCAN": 46.0, "HISS": 46.0, "r²SCAN": 42.0}}, {"charge": -2, "net_spin_μB": 3, "structure_in_HSE06": "One La lies on a 7-fold site of Zr, with 8 O at 2.21 to 2.83 Å. One W lies 0.36 Å from a 7-fold site of Hf, with 6 O at 2.05 to 2.21 Å. Those two atoms are 3.65 Å apart.", "relaxation_is_a_rough_one_from_an_extended_curve_in": "HSE06, DD-r²SCAN, HISS and r²SCAN", "relaxation_energy_eV": {"HSE06": 1.31, "DD-r²SCAN": 1.39, "HISS": 1.5, "r²SCAN": 1.13}, "phonon_energy_meV": {"HSE06": 21, "DD-r²SCAN": 22, "HISS": 23, "r²SCAN": 19}, "Huang_Rhys_factor": {"HSE06": 52.0, "DD-r²SCAN": 54.0, "HISS": 56.0, "r²SCAN": 47.0}}], "electron_capture": {"reaction": "La_Zr–W_Hf(-1) + e⁻ → La_Zr–W_Hf(-2)", "centre": "repulsive", "energy_released_eV": {"HSE06": 0.75, "DD-r²SCAN": 1.12, "HISS": 0.97, "r²SCAN": 0.34}, "barrier_rests_on_an_extended_curve_in": "HSE06, DD-r²SCAN, HISS and r²SCAN", "barrier_on_the_curves_eV": {"HSE06": 0.08, "DD-r²SCAN": 0.02, "HISS": 0.05}, "Marcus's_barrier_eV": {"HSE06": 0.06, "DD-r²SCAN": 0.01, "HISS": 0.04, "r²SCAN": 0.15}, "absorbed_light_that_frees_the_carrier_eV": {"HSE06": 2.05, "DD-r²SCAN": 2.48, "HISS": 2.38, "r²SCAN": 1.57}, "doubts_on_the_cross_section": "The coupling along the line is very weak, as it is where symmetry forbids it, so other vibrations, or a band just past the edge, may carry the capture.", "direct_multiphonon_cross_section_at_300_K_cm²": {"HSE06": 5.9e-19, "DD-r²SCAN": 5.2e-18, "HISS": 1.1e-18, "r²SCAN": 1.8e-20}, "its_range_among_the_hybrids_in_decades": 0.9, "in_HSE06": {"coupling_eV_per_u½Å": 0.0034, "coupling_taken_at": "La_Zr–W_Hf(-2)", "Sommerfeld_factor_at_300_K": 0.015, "coefficient_at_300_K_cm³_per_s": 5.1e-12, "cross_section_cm²": {"150 K": 5.8e-20, "450 K": 1.7e-18}, "its_activation_energy_near_300_K_eV": 0.08}}, "hole_capture": {"reaction": "La_Zr–W_Hf(-2) + h⁺ → La_Zr–W_Hf(-1)", "centre": "attractive", "energy_released_eV": {"HSE06": 4.87, "DD-r²SCAN": 5.21, "HISS": 5.52, "r²SCAN": 4.13}, "barrier_rests_on_an_extended_curve_in": "HSE06, DD-r²SCAN, HISS and r²SCAN", "barrier_on_the_curves_eV": {"HSE06": "over 2.5", "DD-r²SCAN": "over 2.5", "HISS": "over 2.5", "r²SCAN": "over 2.5"}, "Marcus's_barrier_eV": {"HSE06": 2.44, "DD-r²SCAN": "over 2.5", "HISS": "over 2.5", "r²SCAN": 1.83}, "emitted_light_eV": {"HSE06": 3.57, "DD-r²SCAN": 3.85, "HISS": 4.12, "r²SCAN": 2.9}, "its_width_at_0_K_eV": {"HSE06": 0.45, "DD-r²SCAN": 0.46, "HISS": 0.47, "r²SCAN": 0.44}, "doubts_on_the_cross_section": "In HSE06 the capture releases over three times its relaxation energy, where one vibration gives far too little, and other routes usually take over. An attractive centre often captures much faster through its hydrogen-like states.", "direct_multiphonon_cross_section_at_300_K_cm²": {"HSE06": "under 1e-24", "DD-r²SCAN": "under 1e-24", "HISS": "under 1e-24", "r²SCAN": "under 1e-24"}, "in_HSE06": {"coupling_eV_per_u½Å": 0.017, "coupling_taken_at": "La_Zr–W_Hf(-2)", "Sommerfeld_factor_at_300_K": 18.0}}, "agreement_between_methods": {"the_level_lies": {"in the gap's upper half": "HSE06, DD-r²SCAN, HISS and r²SCAN"}, "the_lower_barrier_on_the_curves_is": {"the electron's": "HSE06, DD-r²SCAN, HISS and r²SCAN"}, "the_electron's_capture_is": {"not inverted": "HSE06, DD-r²SCAN, HISS and r²SCAN"}, "the_hole's_capture_is": {"inverted": "HSE06, DD-r²SCAN, HISS and r²SCAN"}, "range_of_λ_among_the_hybrids_as_percent_of_its_mean": 11}, "atoms_in_HSE06": {"orbital_that_takes_the_carrier": "By Löwdin's projections at x = 0.5 and one k-point, which can make like atoms differ, it has 63% on W1 (mostly d), and 2% on the half of the atoms that is furthest from the defect.", "bonds_and_near_distances_that_change_most_Å_from_-1_to_-2": ["O8–W1 2.292 → 2.847", "O4–W1 2.093 → 2.206", "Hf1–O8 2.136 → 2.037", "Zr1–O8 2.247 → 2.154", "Zr2–O8 2.132 → 2.039", "O1–W1 1.968 → 2.054"], "columns": "atom | place at x = 0, in Å from the defect's middle | move to x = 1, in Å | moments at x = 0 and 1, in μB | Bader charges likewise", "nearest_atoms": ["La1 | -0.13 1.30 -1.26 | -0.01 -0.03 0.02 | 0.02 0.03 | 2.19 2.18", "W1 | 0.13 -1.30 1.26 | 0.21 0.10 0.16 | 1.50 2.17 | 2.49 2.06", "O1 | -0.89 0.32 0.80 | 0.07 0.07 0.05 | 0.07 0.08 | -1.32 -1.35", "O2 | 0.63 -0.29 2.95 | -0.08 -0.02 0.31 | 0.03 0.08 | -1.33 -1.33", "O3 | -1.29 -2.21 2.45 | 0.04 -0.02 -0.04 | 0.05 0.04 | -1.35 -1.36", "O4 | 1.14 -2.59 -0.04 | 0.00 -0.02 -0.04 | 0.04 0.05 | -1.36 -1.38", "O5 | 1.72 -0.15 0.34 | 0.07 0.03 -0.04 | 0.05 0.08 | -1.36 -1.37", "O6 | 1.32 -2.64 2.46 | 0.04 -0.06 0.05 | 0.04 0.07 | -1.36 -1.37", "O7 | 0.75 -0.47 -2.26 | 0.01 0.01 -0.03 | 0.00 0.00 | -1.35 -1.36", "O8 | -1.47 -2.23 -0.09 | -0.18 -0.17 -0.13 | 0.02 0.03 | -1.36 -1.35", "O9 | 1.26 2.58 0.04 | 0.00 0.01 -0.01 | 0.00 0.00 | -1.38 -1.38", "O10 | -2.12 0.33 -2.17 | -0.01 -0.01 0.01 | 0.00 0.00 | -1.35 -1.36", "O11 | -1.55 2.83 0.04 | 0.00 0.02 -0.01 | 0.00 0.00 | -1.38 -1.38", "O12 | -1.38 2.88 -2.67 | 0.00 -0.01 0.00 | 0.00 0.00 | -1.39 -1.40", "Zr1 | -0.23 -3.62 -1.35 | -0.03 0.02 0.01 | 0.01 0.02 | 2.74 2.74", "Hf1 | -2.53 -3.59 1.17 | -0.02 -0.01 -0.01 | 0.01 0.01 | 2.77 2.77", "Zr2 | -2.90 -1.28 -1.35 | -0.03 -0.02 -0.01 | 0.01 0.01 | 2.72 2.71"]}, "curves_in_HSE06": {"columns": "x | Q in u½Å | the cell's energy in eV above its own minimum, of La_Zr–W_Hf(-1) | of La_Zr–W_Hf(-2). Brackets mark a point that the curve leaves out, as one charge's electrons are changing their state there or before it, and a dash one that wasn't obtained.", "points": ["-0.96 | -4.46 | 2.669 | (3.504)", "-0.77 | -3.55 | 1.458 | (2.306)", "-0.55 | -2.55 | 0.649 | (1.510)", "-0.33 | -1.52 | 0.201 | (1.074)", "0.00 | 0.00 | 0.000 | (0.875)", "0.25 | 1.16 | 0.086 | 0.595", "0.50 | 2.32 | 0.309 | 0.277", "0.75 | 3.48 | 0.627 | 0.071", "1.00 | 4.64 | 1.014 | 0.000", "1.35 | 6.28 | 1.685 | 0.143", "1.72 | 8.00 | 2.611 | 0.601", "2.10 | 9.76 | (3.856) | 1.400", "2.50 | 11.62 | – | 2.600"]}, "host_crystal": {"primitive_cell_Å": ["0.0000 5.0511 0.0000", "-0.0077 0.0000 5.0781", "5.2654 0.0000 -0.0080"], "supercell_matrix": [[-2, 1, -1], [1, -2, -1], [-1, -2, 1]], "nearest_image_Å": 12.5, "means_over_directions_in_r²SCAN": {"optical_permittivity": 4.88, "static_permittivity": 23.6, "mean_longitudinal_optical_phonon_meV": 83}, "masses_of_one_band_and_valley_in_HSE06": {"electron": {"density_of_states": 1.8, "harmonic_mean": 1.8}, "hole": {"density_of_states": 2.5, "harmonic_mean": 1.7}}}, "run_times": ["HSE06 relaxation and search for lower electronic states in our DFT code, 3 runs (144 atoms): 32 to 49 s each on one H100.", "HSE06 in our DFT code: both charges' relaxations, the points of both curves, and the searches for lower electronic states (144 atoms): 301 s on one H100.", "HSE06 relaxation of the perfect supercell, and band edges in the primitive cell, in our DFT code (144 atoms): 24 s on one H200.", "HSE06 electron–phonon couplings with the band edges in our DFT code (144 atoms): 98 s on one H100.", "DD-r²SCAN in our DFT code: both charges' relaxations, the points of both curves, and the searches for lower electronic states (144 atoms): 343 s on one H100.", "DD-r²SCAN relaxation of the perfect supercell, and band edges in the primitive cell, in our DFT code (144 atoms): 24 s on one H200.", "HISS in our DFT code: both charges' relaxations, the points of both curves, and the searches for lower electronic states (144 atoms): 406 s on one H100.", "HISS relaxation of the perfect supercell, and band edges in the primitive cell, in our DFT code (144 atoms): 34 s on one H200.", "r²SCAN in our DFT code: both charges' relaxations, the points of both curves, and the searches for lower electronic states (144 atoms): 1,569 s on 32 vCPUs (AMD EPYC 9755).", "r²SCAN relaxation of the perfect supercell, and band edges in the primitive cell, in our DFT code (144 atoms): 17 s on 32 vCPUs (AMD EPYC)."]}